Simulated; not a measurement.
{"step": "CH3CH2OH* → CH3CH2O* + H*", "covered_by": "(Cp)*, 3 in the cell, or 1.9 a nm²", "abbreviations": {"Cp": "cyclopentadienyl, C5H5"}, "face": "Rh(111)", "about": "Part of a network of reactions for the thermal atomic layer deposition of Rh on itself. The slab was cut from the crystal at rev-vdW-DF2's lattice (a = 3.811 Å), and is 6.6 Å thick, with its lowest 50% of atoms held. In rev-vdW-DF2's tests of this slab with Cl, CO and an adatom, a finer k-mesh than the energies' moved an energy of adsorption by up to 0.01 eV (0.6%), a wider cell (where the site was the same) by 0.04 eV (2.1%), and more held layers by 0.06 eV (3.0%), where the percentages are of those energies' mean size. The clean slab has no moment in rev-vdW-DF2, but r²SCAN+rVV10 has a magnetic state that is 3 meV an atom lower, which isn't used.", "method": "Plane-wave PAW DFT in our DFT code. rev-vdW-DF2 made the structures and vibrations, from starts that learned potentials proposed, and r²SCAN+rVV10, optB88-vdW and RPBE are single points on those structures. optB88-vdW is close kin to rev-vdW-DF2, so their agreement shows little. RPBE has no dispersion, so it binds large fragments too weakly, to the slab and to each other. A star marks what is adsorbed. Energies are electronic, with no zero-point energy unless they say so. PET-MAD ran with D3 dispersion. The slab is Rh100, with its lowest 50 atoms held, in a cell of 1.57 nm² by 25 Å, with a dipole correction. Its k-mesh is 2×2 shifted for structures and 3×3 for energies, which are extrapolated from a Gaussian smearing of 0.2 eV. Each energy had a search for lower electronic states. rev-vdW-DF2's also tested for a magnet, and the other methods have spin only where it found one. In a bond or a structure the slab's atoms are marked (s) and the layer's (l), and z is from the slab's highest atom under the layer alone. Atoms count as bonded within 1.22 times the sum of their covalent radii plus 0.1 Å, and hollows of different stacking aren't told apart. Wavenumbers are with the slab held still, so by the reduced mass the stretch of a bond to one of its atoms is too low, by up to about half where that atom is much the lighter. The layer is held still too, so the stretch of a heavy atom's bond to one of its light atoms can be several times too low. The layer's copies are spectators, and whatever the equation names is added to them. Every structure has that same count, which stay whole on the slab but are arranged anew, and its energy is taken against the layer alone, as its own search arranged it, which needn't be the lowest way. What is added can squeeze the spectators into the rest of a small cell, which can cost more than on a wide face at this coverage. Only a metal atom that is added, bare or in a complex, may bond to spectators, and not if one of its ligands is their like. Any other bond to one counts as another species, and so as another step. Whether such a layer would form, or last at a process's temperature, isn't tested here. Each reactant and product is at its lowest found, in a cell of its own with the whole layer.", "the_layer_alone_in_rev-vdW-DF2": {"copies_by_their_bonds": {"C to 1 Rh (×5)": 3}}, "search": "The learned potential PET-MAD began 18 scans and 40 guesses with the bonds half made, tried tops in 64 further arrangements of the spectators, and refined the lowest. DFT tried 3 of its lowest paths, and a lower one may exist. Moves between sites, of the spectators too, are taken to be faster than the step.", "known_errors": ["Against 15 barriers of small molecules on Ru, Rh, Ir and NiAl, derived from measurements (three are those of functionals that match molecular beams, one of them RPBE), the mean absolute error was 0.41 eV (46% of the mean size) in rev-vdW-DF2, 0.50 (55%) in r²SCAN+rVV10, 0.35 (39%) in optB88-vdW and 0.16 (18%) in RPBE. On average rev-vdW-DF2 put the 7 from the gas 0.56 eV (77%) too low, the 5 splittings on the surface 0.29 eV (31%) too low and the 3 recombinations 0.28 eV (22%) too high. In rev-vdW-DF2, 29 differences between them of over 0.2 eV (0.87 on average) were 58% off, and 86% had the right sign. So rev-vdW-DF2 missed our pass mark (0.2 eV and 25%, with differences under 50% off and 85% right in sign). RPBE met it. Trends between faces are barely tested. No measured case had a halogen, a precursor or a large ligand, or was on Mo or a silicide.", "That check is of clean faces. Among spectators only two values were checked, water's binding among O on Ru and CO's barrier to burning among O on Rh (with 0.44 of a layer, against the measured 0.5), and the mean absolute error was 0.18 eV (20% of the mean size) in rev-vdW-DF2, 0.33 (37%) in r²SCAN+rVV10, 0.18 (21%) in optB88-vdW and 0.27 (30%) in RPBE. These are too few for a pass.", "A lower arrangement may exist. A fragment that is no step's reactant has seldom had such a start.", "Of 161 random states and tops on covered faces, a search twice as long from another seed found one lower by over 0.1 eV for 29 (18%), by 1.12 eV at most, and only a higher one for 25. It found one for 1 of the 2 that had none.", "In 14 random cases with no spin in the narrower cells, VASP's r²SCAN+rVV10 gave the saddles' heights over their two ends within 0.008 eV of this program's on average (1.0% of their mean size), and 0.04 eV at worst."], "outcome": "The top is a saddle that was converged on DFT's forces, with a negative curvature along its mode. DFT relaxations from its two sides gave the structures before and after it. Those could stop at 0.05 eV/Å, so either may be a shelf and no true minimum.", "top_above_the_reactants_eV": {"covered": {"rev-vdW-DF2": 0.63, "r²SCAN+rVV10": 0.65, "optB88-vdW": 0.67, "RPBE": 0.83, "range": "0.20 eV, 29% of their mean size (0.04 eV without RPBE)"}, "clean": {"rev-vdW-DF2": 0.8, "r²SCAN+rVV10": 0.84, "optB88-vdW": 0.85, "RPBE": 0.95}}, "top_above_the_free_molecule_eV": {"covered": {"rev-vdW-DF2": 0.0, "r²SCAN+rVV10": -0.14, "optB88-vdW": -0.05, "RPBE": 1.09, "range": "1.23 eV, 384% of their mean size (0.14 eV without RPBE)", "signs": "differ, but only by RPBE's"}, "clean": {"rev-vdW-DF2": 0.05, "r²SCAN+rVV10": -0.1, "optB88-vdW": 0.04, "RPBE": 1.0}}, "top_above_the_products_eV": {"covered": {"rev-vdW-DF2": 0.81, "r²SCAN+rVV10": 0.94, "optB88-vdW": 0.8, "RPBE": 0.77, "range": "0.17 eV, 20% of their mean size (0.14 eV without RPBE)"}, "clean": {"rev-vdW-DF2": 1.04, "r²SCAN+rVV10": 1.19, "optB88-vdW": 1.04, "RPBE": 0.97}}, "reaction_energy_eV": {"covered": {"rev-vdW-DF2": -0.18, "r²SCAN+rVV10": -0.29, "optB88-vdW": -0.13, "RPBE": 0.07, "range": "0.36 eV, 215% of their mean size (0.16 eV without RPBE)", "signs": "differ, but only by RPBE's"}, "clean": {"rev-vdW-DF2": -0.24, "r²SCAN+rVV10": -0.34, "optB88-vdW": -0.19, "RPBE": -0.02}}, "rise_of_the_top_from_the_clean_face_eV": {"rev-vdW-DF2": -0.04, "r²SCAN+rVV10": -0.04, "optB88-vdW": -0.08, "RPBE": 0.08, "range": "0.16 eV, of values near zero (0.04 eV without RPBE)", "signs": "differ, but only by RPBE's"}, "rates": {"about": "By transition-state theory, at kT/h over the highest in free energy of the top and the two sides, with no tunnelling, diffusion or count of equivalent paths. Where two fragments meet, a constant is per site, and is to be multiplied by both coverages. The adsorbate's atoms vibrate harmonically on a rigid slab, with imaginary modes and those under 50 cm⁻¹ raised to that, which understates the entropy of what is loosely bound. They leave out the layer's own vibrations and the entropy of its arrangements.", "°C": [200, 300, 400], "forward": {"rev-vdW-DF2_zero_point_change_to_the_top_eV": -0.22, "rev-vdW-DF2_prefactor_over_the_top_at_300_°C_per_s": "1.8e+12", "log10_rate_constant_per_s": {"rev-vdW-DF2": [7.8, 8.7, 9.2], "r²SCAN+rVV10": [7.7, 8.5, 9.1], "optB88-vdW": [7.4, 8.3, 8.9], "RPBE": [5.7, 6.9, 7.7], "range": [2.1, 1.8, 1.5], "range_without_RPBE": [0.4, 0.4, 0.3]}}, "backward": {"rev-vdW-DF2_zero_point_change_to_the_top_eV": -0.09, "rev-vdW-DF2_prefactor_over_the_top_at_300_°C_per_s": "5.0e+12", "log10_rate_constant_per_s": {"rev-vdW-DF2": [5.0, 6.4, 7.4], "r²SCAN+rVV10": [3.6, 5.3, 6.4], "optB88-vdW": [5.1, 6.5, 7.5], "RPBE": [5.5, 6.8, 7.7], "range": [1.9, 1.5, 1.3], "range_without_RPBE": [1.5, 1.2, 1.1]}}, "from_the_gas": {"about": "Of an ideal gas that is trapped at every collision, and then either leaves or takes this step, on 15 sites a nm². It assumes a free way to where the path begins, which may be a ready hole in the layer, so the real chance may be orders of magnitude lower.", "collisions_per_site_and_s_at_10_Pa": [12000.0, 11000.0, 10000.0], "log10_chance_per_collision_if_the_way_in_is_free": {"rev-vdW-DF2": [-2.5, -2.7, -2.8], "r²SCAN+rVV10": [-0.9, -1.4, -1.7], "optB88-vdW": [-1.9, -2.2, -2.4], "RPBE": [-14.0, -12.2, -10.9], "range": [13.1, 10.8, 9.2], "range_without_RPBE": [1.6, 1.3, 1.1]}}}, "in_rev-vdW-DF2": {"apart": {"CH3CH2OH*": "no bond to the slab", "CH3CH2O*": "O to 3 Rh", "H*": "H to 3 Rh"}, "along_the_path": {"before": {"eV_against_the_top_on_the_structures_mesh": -0.64, "parting_O8–H9_Å": 0.99, "bonded": "no bond to the slab"}, "top": {"eV_against_the_top_on_the_structures_mesh": 0.0, "parting_O8–H9_Å": 1.51, "bonded": "O to 1 Rh; H to 1 Rh"}, "after": {"eV_against_the_top_on_the_structures_mesh": -0.58, "parting_O8–H9_Å": 3.22, "bonded": "O to 1 Rh; H to 3 Rh"}}, "at_the_top": {"bonds_to_the_slab_Å": {"O8–Rh(s)": [2.13], "H9–Rh(s)": [1.72]}, "own_bonds_Å": {"C1–H2": 1.11, "C1–H3": 1.1, "C1–H4": 1.1, "C1–C5": 1.52, "C5–H6": 1.11, "C5–H7": 1.12, "C5–O8": 1.41}, "bader_charge_e": -0.33, "bader_charges_e": {"C1": 0.01, "H2": 0.0, "H3": -0.01, "H4": -0.01, "C5": 0.51, "H6": -0.01, "H7": -0.02, "O8": -0.95, "H9": 0.13}, "work_function_eV": {"the_layer_alone": 4.02, "with_it": 3.98}, "wavenumbers_cm-1": "613i 68 75 122 171 236 294 350 428 583 773 851 902 1031 1071 1107 1241 1316 1337 1400 1412 1430 2658 2851 2867 2959 2996", "to_the_nearest_spectators_Å": ["H7–H(l) 2.37", "O8–H(l) 2.57", "H3–H(l) 2.60"], "structure_Å": "C1 0.00 0.00 3.20; H2 0.09 0.67 2.32; H3 -0.86 0.34 3.80; H4 0.92 0.10 3.80; C5 -0.20 -1.44 2.75; H6 -0.32 -2.10 3.63; H7 -1.15 -1.51 2.16; O8 0.89 -1.92 1.99; H9 0.48 -3.11 1.16; Rh(s) 0.94 -1.50 -0.09; Rh(s) -0.38 -3.85 -0.14; H(l) -1.63 -3.82 2.39; H(l) 2.84 -0.27 2.32; H(l) -2.43 1.83 2.36"}}, "notes": ["CH3CH2OH* is bound differently on the clean face (O to 1 Rh), so the two faces' values are of unlike states.", "Some of the clean face's values are from a cell of another width.", "In RPBE the reactant lies above the free molecule at this structure, so barriers and rates from that state mean little there."], "doubts": ["The barrier to getting through the layer from the gas has no estimate here, and may be what limits this step."], "run_times": ["a search for a fragment's layers with the learned potential PET-MAD (160 atoms): 1,438 s on 16 vCPUs (AMD EPYC).", "anneals by molecular dynamics, and relaxations with a learned potential, and not DFT (130 atoms): 100 s on one shared H100.", "relaxations with a learned potential, and not DFT (130 atoms): 1 s on one shared H100.", "rev-vdW-DF2 relaxation of a slab in our DFT code, 4 runs (130 atoms): 118 to 147 s each on 16 vCPUs (AMD EPYC).", "rev-vdW-DF2 single point on a slab in our DFT code, with a search for lower electronic states, 3 runs (130 to 139 atoms): 117 to 961 s each on 16 vCPUs (AMD EPYC).", "a search for a fragment's poses with the learned potential PET-MAD (109 atoms): 846 s on 16 vCPUs (AMD EPYC).", "a search for a step's saddles with the learned potential PET-MAD, 2 runs (109 to 139 atoms): 1,167 to 1,292 s each on 16 vCPUs (AMD EPYC).", "a search for a fragment's poses among spectators with the learned potential PET-MAD (139 atoms): 524 s on 16 vCPUs (Intel Xeon).", "rev-vdW-DF2 search for a saddle and its ends in our DFT code, with the learned potential PET-MAD choosing the steps (139 atoms): 2,710 s on 16 vCPUs (Intel Xeon).", "r²SCAN+rVV10 single point on a slab in our DFT code, with a search for lower electronic states, 2 runs (130 to 139 atoms): 287 to 663 s each on 16 vCPUs (AMD EPYC, Intel Xeon).", "optB88-vdW single point on a slab in our DFT code, with a search for lower electronic states, 2 runs (130 to 139 atoms): 89 to 455 s each on 16 vCPUs (AMD EPYC, Intel Xeon).", "RPBE single point on a slab in our DFT code, with a search for lower electronic states, 2 runs (130 to 139 atoms): 79 to 215 s each on 16 vCPUs (AMD EPYC, Intel Xeon).", "rev-vdW-DF2 force constants of an adsorbate by finite differences in our DFT code, 2 runs (139 atoms): 914 to 2,554 s each on 16 vCPUs (AMD EPYC, Intel Xeon)."]}